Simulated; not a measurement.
{"formula": "Cs2KAu3As2", "space_group": "R-3m", "property": "electric field gradients and quadrupole couplings", "method": {"name": "r²SCAN+rVV10", "program": "dft", "known_error": "These runs use's own PAW data, which differ from the ground state's."}, "notes": ["The gradients are for atoms at rest. Vzz is the tensor's principal value of largest size. A coupling is the size of eQVzz/h, for the isotope's tabulated quadrupole moment Q (Stone, IAEA, INDC(NDS)-0833, 2021).", "Spin–orbit coupling is left out, which can move the gradients at and beside Au. In our tests it moved some heavy elements' by next to nothing, and Bi's in Bi₂Se₃ by over half.", "The remaining notes are on the crystal's structure and ground state.", "The gap in r²SCAN+rVV10 is typically 20 to 30% too narrow, by our tests."], "structure": {"cell": {"a": 6.469, "c": 20.896}, "sites": [["Cs", "6c", 0, 0, 0.4129], ["K", "3a", 0, 0, 0], ["Au", "9d", 0.5, 0, 0.5], ["As", "6c", 0, 0, 0.2457]], "relaxed_in": "r²SCAN+rVV10", "starting_structure": "a calculated one, made by putting other elements into a structure from the Materials Project or the Crystallography Open Database and relaxing it with the learned potential PET-OMat"}, "values": {"sites": {"Cs": {"Vzz_1e21_V_per_m2": 2.24, "asymmetry": 0.0, "isotope": "133Cs", "quadrupole_coupling_size_MHz": 0.185, "highest_NQR_line_MHz": 0.04}, "K": {"Vzz_1e21_V_per_m2": -1.43, "asymmetry": 0.0, "isotope": "39K", "quadrupole_coupling_size_MHz": 2.09, "highest_NQR_line_MHz": 1.04}, "Au": {"Vzz_1e21_V_per_m2": -50.7, "asymmetry": 0.17, "Vzz_axis": "towards a neighbouring As", "isotope": "197Au", "quadrupole_coupling_size_MHz": 670, "highest_NQR_line_MHz": 337}, "As": {"Vzz_1e21_V_per_m2": -1.75, "asymmetry": 0.0, "isotope": "75As", "quadrupole_coupling_size_MHz": 13.2, "highest_NQR_line_MHz": 6.59}}}, "ground_state": {"method": "r²SCAN+rVV10", "program": "dft", "energy_above_hull_meV_per_atom": 61, "magnetic_order": "none"}, "notes_on_the_results": {"notes": ["By Löwdin's projections in the DFT code, Au's d orbitals hold 9.70 electrons, and dxy + dx²−y² − (dxz + dyz)/2 − dz² is +0.16, with z along the axis of Vzz. These counts move charge from anions to cations, so they compare only between sites with like neighbours, and to about 0.03 electron. A positive imbalance makes Vzz more positive, but uneven p orbitals, which aren't counted, often outweigh it.", "The gradient at Au is less sure than the known error says. Those of linear gold(I) were 11 to 38% too small, and those of square-planar gold(III) up to 1.9 mm/s off, most of all where the measured one is near zero."]}, "run_times": {"this_property": ["r²SCAN+rVV10 single point with electric field gradients (8 atoms, 196 k-points): 25 s on 4 vCPUs (Intel Xeon).", "r²SCAN+rVV10 single point (8 atoms, 196 k-points): 29 s on 4 vCPUs (Intel Xeon).", "Together these used 3.6 vCPU-minutes."]}}